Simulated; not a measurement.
{"material": "amorphous Ta₀.₉Ga₀.₁O₂.₄ on monolayer WSe₂", "family": "amorphous insulators on monolayer channels", "design": {"channel": "WSe2", "host": "Ta", "guest": "Ga", "share": 0.1, "nitrogen": 0}, "what": "one periodic stack of amorphous Ta₀.₉Ga₀.₁O₂.₄ and monolayer WSe₂, with two interfaces", "formula": "Ga3Ta31W12H8O86Se24", "method": "A stack is periodic, with one perfect trigonal prismatic sheet of 12 formula units between the two faces of a film of the insulator. The film was melted and quenched alone by the learned potential PET-MAD, with every mass set to 25 u, and four hydrogens on each face, which extra anions balance (two H₂O in an oxide). Restraints kept it within 21 Å, the anions apart, and each hydrogen on an anion near its face. That potential, with D3's dispersion, laid the sheet on the film and set the stack's height. Then r²SCAN+rVV10 relaxed its atoms for up to about eight steps at Γ, and r²SCAN at one other k-point lined up the sheet and the film's middle by the potentials at their atoms. The insulator's edges are medians over 6 cells of the glass alone, which PET-MAD quenched and r²SCAN relaxed. They are from PBE0 with 1/ε∞ of exact exchange, in one snapshot of PET-MAD's zero-point and 300 K vibrations. The sheet is cut from the 2H crystal, as r²SCAN+rVV10 relaxes that. Its edges are the free sheet's in HSE06, each moved as spin–orbit coupling moves r²SCAN's. The code is our DFT code, but for the crystal, the spin–orbit shifts and the glass's ε∞, which are VASP's.", "check_against_measurements": {"summary": "This method failed its check, against 20 barriers for holes by photoemission on MoS₂ and WS₂ of one or more layers. A change of insulator was 1.31 eV off (root mean square), where 0.5 was allowed and predicting no change gives 1.28. The values were 1.0 eV off, and the worst, one each of TiO₂ and ZnO, 2.5 eV. Three changes of channel on silica were 0.95 eV off, against 0.57. Six conduction edges by internal photoemission were from 0.4 eV too low to 1.4 eV too high. These figures are from before hydrogen was tethered to the anions in the melt. The channel's gap, which the barrier for electrons subtracts, is unchecked, as are the density, the permittivity and the bonds.", "properties": {}}, "caveats": ["The barriers rest on the dipoles of the film's faces, which the potential and the assumed amount of hydrogen set, and the standard errors leave that out. The potential feels no long-range field, and nothing keeps a film unpolarised. So a stack's barriers are for the film's middle, between faces whose own can differ by 2 eV. An insulator that is grown on a sheet may meet it quite differently, and its screening of the sheet's gap isn't included.", "A stack has a gap if r²SCAN gives it over 0.3 eV at its one k-point. The others are averaged in, and the mean is unsound if they are the majority.", "By our own rule, a cell is partly crystallised if its cations' strongest Bragg peak is over half a perfect crystal's. Glassy ones have 0.15 to 0.4 of it, and some lie between.", "The hybrid's gaps of these glasses can miss those of real films by about 2 eV either way. Silica's is 9.9 eV against a measured 8.9 (Afanas'ev and Stesmans, 2000).", "The quick quench leaves defects in some films, such as molecules of water, or silicon with under four anions."], "this_stack": {"electron_barrier_ev": -0.181, "hole_barrier_ev": 4.072, "r2scan_gap_at_one_k_point_ev": 1.508}, "mean_of_all_stacks": {"electron_barrier_ev": 0.244, "hole_barrier_ev": 3.649, "percent_with_a_gap": 100.0}, "partly_crystallised": false, "strongest_bragg_peak_of_the_cations": 0.373, "closest_pair_across_without_hydrogen": {"atoms": "Se–O", "angstrom": 2.93}, "hydrogens_on_no_anion": 0, "oxygens_with_two_or_more_hydrogens": 1, "quench_ps": 14.1, "structure_from_learned_potential": {"lattice_angstrom": [[11.424, 0.0, 0.0], [-5.712, 9.894, 0.0], [0.0, 0.0, 25.999]], "sites_fractional": [["W", 0.1728, 0.6687, 0.064], ["Se", 0.8396, 0.337, 1.0], ["Se", 0.8406, 0.3345, 0.128], ["W", 0.3399, 0.0037, 0.0641], ["Se", 0.0044, 0.6671, 0.0016], ["Se", 0.0072, 0.6695, 0.1286], ["W", 0.1752, 0.1716, 0.0636], ["Se", 0.8411, 0.8356, 0.9997], ["Se", 0.8397, 0.8371, 0.1278], ["W", 0.3406, 0.5031, 0.0631], ["Se", 0.0073, 0.1693, 0.9992], ["Se", 0.0076, 0.1702, 0.1263], ["W", 0.5054, 0.8353, 0.0631], ["Se", 0.1734, 0.5035, 0.9993], ["Se", 0.1733, 0.5014, 0.1268], ["W", 0.5061, 0.3367, 0.0642], ["Se", 0.1735, 0.004, 0.0009], ["Se", 0.1735, 0.004, 0.128], ["W", 0.6729, 0.6702, 0.0639], ["Se", 0.3413, 0.3367, 0.9992], ["Se", 0.3402, 0.3378, 0.128], ["W", 0.84, 0.0026, 0.0631], ["Se", 0.5074, 0.67, 0.9992], ["Se", 0.5057, 0.6698, 0.1275], ["W", 0.6731, 0.17, 0.0636], ["Se", 0.3378, 0.8362, 0.9997], ["Se", 0.3395, 0.8357, 0.1276], ["W", 0.8393, 0.5017, 0.0652], ["Se", 0.5061, 0.1699, 1.0], ["Se", 0.507, 0.1702, 0.1279], ["W", 0.0066, 0.8362, 0.0643], ["Se", 0.6741, 0.503, 0.0009], ["Se", 0.6724, 0.5036, 0.1283], ["W", 0.007, 0.336, 0.0631], ["Se", 0.6728, 0.0028, 0.9994], ["Se", 0.672, 0.002, 0.1265], ["O", 0.2375, 0.0535, 0.7486], ["O", 0.4441, 0.0824, 0.6942], ["O", 0.8789, 0.8083, 0.6558], ["O", 0.0463, 0.9709, 0.8206], ["O", 0.4365, 0.4786, 0.6324], ["Ta", 0.7508, 0.8783, 0.68], ["Ta", 0.8128, 0.7571, 0.32], ["Ga", 0.5467, 0.0625, 0.4688], ["O", 0.7106, 0.9982, 0.4222], ["O", 0.3656, 0.2224, 0.6122], ["O", 0.9323, 0.6042, 0.5052], ["Ta", 0.0668, 0.8227, 0.8513], ["O", 0.7646, 0.5658, 0.3209], ["O", 0.6307, 0.6949, 0.2925], ["O", 0.133, 0.846, 0.5513], ["Ta", 0.0373, 0.4968, 0.6569], ["O", 0.2083, 0.6362, 0.5168], ["O", 0.5954, 0.5483, 0.7703], ["Ta", 0.6684, 0.2184, 0.7949], ["O", 0.7977, 0.3531, 0.495], ["O", 0.7884, 0.2022, 0.8417], ["O", 0.605, 0.7191, 0.6992], ["O", 0.537, 0.2844, 0.3537], ["Ta", 0.4847, 0.687, 0.3298], ["O", 0.1154, 0.4665, 0.7839], ["O", 0.61, 0.7016, 0.4638], ["O", 0.4661, 0.7176, 0.5664], ["O", 0.6142, 0.5127, 0.8729], ["O", 0.2085, 0.2027, 0.5346], ["O", 0.8776, 0.9166, 0.2802], ["O", 0.5713, 0.889, 0.3165], ["O", 0.4577, 0.1614, 0.4663], ["O", 0.3466, 0.4645, 0.7389], ["O", 0.906, 0.9774, 0.7273], ["Ta", 0.3769, 0.0143, 0.7826], ["Ta", 0.322, 0.1605, 0.6806], ["O", 0.0032, 0.8137, 0.3305], ["O", 0.0209, 0.3304, 0.6786], ["O", 0.1811, 0.2082, 0.7007], ["Ta", 0.613, 0.1027, 0.6696], ["Ta", 0.0351, 0.8827, 0.6051], ["Ta", 0.7642, 0.8849, 0.4491], ["O", 0.4951, 0.2057, 0.801], ["Ta", 0.4024, 0.1737, 0.3998], ["O", 0.0797, 0.2256, 0.7854], ["O", 0.3426, 0.3063, 0.4166], ["O", 0.9522, 0.9799, 0.4637], ["O", 0.0598, 0.6509, 0.7063], ["O", 0.2233, 0.7706, 0.4337], ["O", 0.1689, 0.9847, 0.6498], ["O", 0.7186, 0.2282, 0.6175], ["O", 0.7171, 0.9023, 0.6121], ["O", 0.4676, 0.8776, 0.4925], ["O", 0.0952, 0.6876, 0.8155], ["O", 0.4586, 0.3219, 0.7076], ["O", 0.1344, 0.5685, 0.2359], ["O", 0.9627, 0.4468, 0.5823], ["O", 0.0559, 0.3104, 0.2774], ["O", 0.6719, 0.3649, 0.2486], ["Ga", 0.2124, 0.3724, 0.4175], ["Ta", 0.1064, 0.4889, 0.3035], ["O", 0.4907, 0.5558, 0.3763], ["O", 0.6648, 0.4997, 0.443], ["O", 0.7786, 0.8011, 0.3847], ["O", 0.6833, 0.9979, 0.6972], ["O", 0.7109, 0.2315, 0.7256], ["Ta", 0.0672, 0.6579, 0.5525], ["O", 0.8571, 0.1032, 0.343], ["O", 0.3295, 0.5922, 0.2946], ["Ta", 0.352, 0.3599, 0.5732], ["O", 0.7318, 0.9184, 0.5171], ["O", 0.1651, 0.6894, 0.3327], ["Ta", 0.18, 0.6573, 0.7596], ["Ta", 0.5905, 0.901, 0.5618], ["O", 0.9627, 0.6515, 0.4084], ["Ta", 0.0325, 0.1312, 0.512], ["Ga", 0.2896, 0.5994, 0.5748], ["O", 0.5261, 0.9709, 0.6146], ["O", 0.9683, 0.6793, 0.6134], ["O", 0.5372, 0.064, 0.3976], ["O", 0.1807, 0.6438, 0.6126], ["Ta", 0.7327, 0.3848, 0.3184], ["Ta", 0.8629, 0.6262, 0.6841], ["O", 0.927, 0.1952, 0.5475], ["O", 0.2265, 0.4212, 0.5751], ["O", 0.3674, 0.6784, 0.7941], ["O", 0.3106, 0.8399, 0.7485], ["Ta", 0.5137, 0.5104, 0.7014], ["O", 0.5484, 0.0211, 0.793], ["Ta", 0.0724, 0.0706, 0.7608], ["O", 0.4334, 0.7481, 0.3936], ["O", 0.2607, 0.9974, 0.3797], ["Ta", 0.6646, 0.0499, 0.3519], ["O", 0.6845, 0.1873, 0.3099], ["Ta", 0.8265, 0.4975, 0.4435], ["O", 0.2704, 0.947, 0.8388], ["Ta", 0.959, 0.1172, 0.2851], ["O", 0.7564, 0.4141, 0.8089], ["O", 0.2093, 0.5561, 0.6979], ["O", 0.153, 0.4406, 0.3687], ["O", 0.9848, 0.9857, 0.5682], ["O", 0.8611, 0.4581, 0.6742], ["O", 0.0776, 0.2529, 0.4581], ["O", 0.1308, 0.1253, 0.2948], ["O", 0.7882, 0.3719, 0.3926], ["Ta", 0.7312, 0.5621, 0.8147], ["Ta", 0.3418, 0.7187, 0.455], ["Ta", 0.8161, 0.271, 0.5535], ["O", 0.872, 0.707, 0.8516], ["O", 0.3315, 0.5334, 0.457], ["O", 0.4664, 0.4399, 0.5177], ["Ta", 0.5067, 0.5209, 0.4465], ["O", 0.9237, 0.4452, 0.3073], ["Ta", 0.1239, 0.7915, 0.3728], ["O", 0.6537, 0.0987, 0.5273], ["O", 0.0937, 0.8303, 0.9173], ["O", 0.6817, 0.5385, 0.6697], ["O", 0.8543, 0.6638, 0.7519], ["Ta", 0.1577, 0.3752, 0.7329], ["O", 0.8551, 0.0993, 0.2244], ["H", 0.6427, 0.2804, 0.2313], ["H", 0.7943, 0.0068, 0.2147], ["H", 0.21, 0.213, 0.2906], ["H", 0.2265, 0.6254, 0.2254], ["H", 0.6409, 0.5346, 0.9084], ["H", 0.3876, 0.6069, 0.7857], ["H", 0.4461, 0.7652, 0.7865], ["H", 0.8794, 0.2745, 0.8478]]}, "structure_after_r2scan": {"lattice_angstrom": [[11.424, 0.0, 0.0], [-5.712, 9.894, 0.0], [0.0, 0.0, 25.999]], "sites_fractional": [["W", 0.2298, 0.6631, 0.0658], ["Se", 0.8974, 0.3298, 0.0013], ["Se", 0.8974, 0.3307, 0.1303], ["W", 0.3973, 0.9967, 0.0661], ["Se", 0.0637, 0.6627, 0.0018], ["Se", 0.0631, 0.6633, 0.1301], ["W", 0.231, 0.1634, 0.0658], ["Se", 0.8969, 0.83, 0.0016], ["Se", 0.8967, 0.8293, 0.1301], ["W", 0.3977, 0.496, 0.0652], ["Se", 0.0639, 0.1627, 0.0015], ["Se", 0.0644, 0.1631, 0.1297], ["W", 0.5614, 0.8275, 0.065], ["Se", 0.2299, 0.4962, 0.0015], ["Se", 0.2315, 0.4962, 0.1293], ["W", 0.5634, 0.3299, 0.0657], ["Se", 0.2312, 0.9968, 0.0019], ["Se", 0.2302, 0.9964, 0.1302], ["W", 0.73, 0.6638, 0.0655], ["Se", 0.397, 0.329, 0.0011], ["Se", 0.3972, 0.3301, 0.1301], ["W", 0.8972, 0.9959, 0.0657], ["Se", 0.5633, 0.6623, 0.0006], ["Se", 0.563, 0.6625, 0.1298], ["W", 0.7308, 0.1643, 0.0657], ["Se", 0.3955, 0.8298, 0.0012], ["Se", 0.3966, 0.8292, 0.13], ["W", 0.8976, 0.4963, 0.0658], ["Se", 0.5634, 0.1631, 0.0015], ["Se", 0.5643, 0.1641, 0.1301], ["W", 0.0636, 0.8297, 0.0656], ["Se", 0.7309, 0.4966, 0.0015], ["Se", 0.7307, 0.4975, 0.1296], ["W", 0.063, 0.3293, 0.0658], ["Se", 0.7299, 0.9963, 0.0015], ["Se", 0.7274, 0.9936, 0.1284], ["O", 0.2199, 0.0539, 0.7471], ["O", 0.4262, 0.0824, 0.6926], ["O", 0.8562, 0.8033, 0.6513], ["O", 0.0249, 0.9696, 0.8177], ["O", 0.4162, 0.4767, 0.6306], ["Ta", 0.7321, 0.877, 0.6769], ["Ta", 0.7927, 0.7652, 0.3192], ["Ga", 0.5483, 0.0608, 0.4627], ["O", 0.6831, 0.0153, 0.4276], ["O", 0.3498, 0.2216, 0.6109], ["O", 0.9087, 0.6, 0.5068], ["Ta", 0.0421, 0.8211, 0.8498], ["O", 0.7507, 0.5742, 0.3239], ["O", 0.6126, 0.6948, 0.2888], ["O", 0.1161, 0.8449, 0.5499], ["Ta", 0.0179, 0.4944, 0.6553], ["O", 0.1878, 0.6322, 0.5148], ["O", 0.5777, 0.5546, 0.7678], ["Ta", 0.6462, 0.216, 0.7958], ["O", 0.7909, 0.3495, 0.4931], ["O", 0.7526, 0.1977, 0.8478], ["O", 0.5837, 0.7174, 0.694], ["O", 0.5278, 0.2918, 0.3532], ["Ta", 0.4764, 0.6958, 0.3299], ["O", 0.1022, 0.4683, 0.7836], ["O", 0.6042, 0.7044, 0.4633], ["O", 0.446, 0.7185, 0.5654], ["O", 0.5892, 0.5021, 0.8703], ["O", 0.1964, 0.2002, 0.5308], ["O", 0.8662, 0.9236, 0.2794], ["O", 0.5564, 0.8949, 0.3143], ["O", 0.4625, 0.1675, 0.4653], ["O", 0.3288, 0.4649, 0.7371], ["O", 0.8894, 0.9767, 0.723], ["Ta", 0.3544, 0.0105, 0.7821], ["Ta", 0.3059, 0.1605, 0.6795], ["O", 0.9771, 0.8251, 0.3424], ["O", 0.0018, 0.3286, 0.6775], ["O", 0.166, 0.2104, 0.6994], ["Ta", 0.5977, 0.1024, 0.6699], ["Ta", 0.0168, 0.8821, 0.6027], ["Ta", 0.741, 0.8925, 0.4475], ["O", 0.4734, 0.203, 0.7998], ["Ta", 0.398, 0.1783, 0.4008], ["O", 0.057, 0.2234, 0.7828], ["O", 0.3421, 0.3181, 0.4193], ["O", 0.9293, 0.9798, 0.4596], ["O", 0.0384, 0.647, 0.7053], ["O", 0.2112, 0.7773, 0.4334], ["O", 0.1475, 0.9867, 0.6481], ["O", 0.7094, 0.2222, 0.6179], ["O", 0.7028, 0.9104, 0.6101], ["O", 0.4502, 0.8784, 0.492], ["O", 0.0717, 0.6844, 0.8144], ["O", 0.4415, 0.3226, 0.7063], ["O", 0.1165, 0.5464, 0.2387], ["O", 0.9447, 0.4441, 0.5811], ["O", 0.0532, 0.3177, 0.2994], ["O", 0.6594, 0.3733, 0.2498], ["Ga", 0.2064, 0.3872, 0.4179], ["Ta", 0.0947, 0.501, 0.3096], ["O", 0.4786, 0.5622, 0.3768], ["O", 0.6552, 0.501, 0.4421], ["O", 0.7363, 0.8147, 0.3786], ["O", 0.6628, 0.9937, 0.6972], ["O", 0.6921, 0.228, 0.7264], ["Ta", 0.0497, 0.6566, 0.5513], ["O", 0.8373, 0.0926, 0.3469], ["O", 0.3161, 0.6001, 0.2985], ["Ta", 0.3374, 0.358, 0.5709], ["O", 0.712, 0.9188, 0.516], ["O", 0.1489, 0.7074, 0.3298], ["Ta", 0.1583, 0.6553, 0.7593], ["Ta", 0.5688, 0.9028, 0.5608], ["O", 0.9539, 0.6466, 0.4094], ["Ta", 0.0204, 0.1314, 0.5081], ["Ga", 0.2703, 0.5939, 0.5719], ["O", 0.5061, 0.9691, 0.6149], ["O", 0.9548, 0.6793, 0.6125], ["O", 0.5139, 0.0652, 0.3919], ["O", 0.163, 0.6388, 0.6109], ["Ta", 0.7188, 0.3932, 0.3186], ["Ta", 0.8436, 0.6245, 0.6822], ["O", 0.9178, 0.1973, 0.544], ["O", 0.2084, 0.4159, 0.5714], ["O", 0.3495, 0.681, 0.7923], ["O", 0.2865, 0.8384, 0.7466], ["Ta", 0.4953, 0.5108, 0.6994], ["O", 0.5258, 0.0173, 0.7916], ["Ta", 0.0531, 0.07, 0.7583], ["O", 0.4282, 0.758, 0.3951], ["O", 0.2475, 0.0067, 0.3823], ["Ta", 0.6506, 0.0563, 0.3495], ["O", 0.6771, 0.1943, 0.3079], ["Ta", 0.815, 0.4942, 0.4426], ["O", 0.2481, 0.9426, 0.838], ["Ta", 0.9542, 0.1238, 0.2906], ["O", 0.7362, 0.4134, 0.8058], ["O", 0.189, 0.555, 0.6969], ["O", 0.1517, 0.4846, 0.3803], ["O", 0.9687, 0.9846, 0.5639], ["O", 0.8412, 0.4558, 0.6719], ["O", 0.0694, 0.2523, 0.4536], ["O", 0.1232, 0.1259, 0.2976], ["O", 0.771, 0.3661, 0.3921], ["Ta", 0.7081, 0.5595, 0.8134], ["Ta", 0.3262, 0.719, 0.4539], ["Ta", 0.8027, 0.2671, 0.5522], ["O", 0.8467, 0.7054, 0.849], ["O", 0.3266, 0.54, 0.4603], ["O", 0.4593, 0.4425, 0.5184], ["Ta", 0.4979, 0.5218, 0.446], ["O", 0.9115, 0.4569, 0.3097], ["Ta", 0.1106, 0.8016, 0.3751], ["O", 0.6372, 0.0978, 0.5275], ["O", 0.0627, 0.8295, 0.9155], ["O", 0.6619, 0.5347, 0.6679], ["O", 0.8343, 0.6628, 0.7496], ["Ta", 0.1398, 0.3747, 0.7318], ["O", 0.8815, 0.1413, 0.2282], ["H", 0.6331, 0.2971, 0.2273], ["H", 0.8193, 0.0625, 0.2078], ["H", 0.2048, 0.2097, 0.2904], ["H", 0.2019, 0.5814, 0.2211], ["H", 0.5987, 0.5388, 0.9042], ["H", 0.3716, 0.6105, 0.7848], ["H", 0.4286, 0.7686, 0.7863], ["H", 0.8393, 0.2643, 0.8613]]}, "definitions": "The barrier for holes is the channel's valence edge less the insulator's, and that for electrons is the insulator's conduction edge less the channel's. By our own rule, the glass's valence edge passes over one filled level for every 20 anions, which in oxides usually puts it 0.2 to 0.7 eV under the highest, and with nitrogen can put it further. Its conduction edge passes over up to as many empty levels that are spread over fewer than ten atoms.", "run_times": ["r²SCAN and HSE06 on the channel in our DFT code, 2 runs (3 to 12 atoms): 24 to 45 s each on 16 vCPUs (AMD EPYC, Intel Xeon).", "melt, quench and vibrations of the glass with PET-MAD, 6 runs (102 atoms): 1,835 to 2,426 s each on 4 vCPUs (AMD EPYC).", "r²SCAN relaxation of the glass in our DFT code, 6 runs (102 atoms): 229 to 603 s each on 16 vCPUs (AMD EPYC).", "levels of the glass in our DFT code, once with HSE06 and twice with dielectric-dependent PBE0, 6 runs (102 atoms): 253 to 460 s each on 16 vCPUs (AMD EPYC, Intel Xeon).", "melt and quench of the film with PET-MAD, 16 runs (128 atoms): 971 to 2,256 s each on 4 vCPUs (AMD EPYC, Intel Xeon).", "relaxation of the sheet on the film with PET-MAD and D3, 16 runs (164 atoms): 318 to 765 s each on 4 vCPUs (AMD EPYC, Intel Xeon).", "r²SCAN+rVV10 relaxation of the stack in our DFT code, 16 runs (164 atoms): 89 to 148 s each on 16 vCPUs (AMD EPYC)."]}